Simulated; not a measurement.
{"formula": "YMgPt2Zn2", "space_group": "P-3m1", "property": "optical response and colour of a metal", "method": {"name": "r²SCAN", "program": "dft", "known_error": "In our tests on 21 metals, its reflectance near 633 nm missed the measured one by 4 percentage points in the median, but by 19 to 28 in copper, TiN and AuAl₂, and in an earlier test by 38 in VN."}, "notes": ["The spectrum is that of independent particles, without local fields or spin–orbit coupling. The free electrons' damping isn't calculated, but taken as 0.1 eV. The transitions between bands are smeared by 0.1 eV, and their lifetimes, which would smooth peaks and dips, are left out.", "A reflectance is a flat surface's at normal incidence, and the colour is that of its mirror reflection in daylight. They and ε are means over polarisations. The film is free-standing and has that mean ε, and the sunlight is AM1.5G. The sphere is far smaller than the wavelength, and a value for a range is a mean over photon energy. The dip is the lowest clear local minimum from 390 to 750 nm, and its place is only rough.", "The lowest plasmon is taken as the first energy at which ε₁ rises through zero with an ε₂ under 2, or under 5 if that zero is sharp. The strongest peak of energy loss can lie far higher. Over 8 eV ε₁ often grazes zero, so the plasmon can be many eV wide, and another zero could have counted. Its energy hasn't been tested against measurement."], "structure": {"cell": {"a": 4.365, "c": 6.509}, "sites": [["Y", "1a", 0, 0, 0], ["Mg", "1b", 0, 0, 0.5], ["Pt", "2d", "1/3", "2/3", 0.2788], ["Zn", "2d", "1/3", "2/3", 0.6993]], "relaxed_in": "r²SCAN", "starting_structure": "a calculated one from the Alexandria database"}, "values": {"unscreened_plasma_energy_of_free_electrons_eV": 5.56, "least_unscreened_plasma_energy_over_polarisations_eV": 4.28, "polarisation_of_plasmon_and_onset": "across c", "lowest_plasmon_eV": 13.53, "interband_onset_eV": null, "reflectance_percent": {"450 nm": 46, "550 nm": 63, "633 nm": 61, "650 nm": 61}, "permittivity_at_633_nm": {"ε1": -6.0, "ε2": 17}, "dip_in_reflectance": {"wavelength_nm": 440, "reflectance_percent": 45}, "interband_ε2": {"0.5 eV": 38, "0.75 eV": 47, "1 eV": 42, "1.25 eV": 26, "1.5 eV": 18, "2 eV": 16, "3 eV": 11, "5 eV": 6.4}, "plasmonic_quality_−ε1/ε2_at_633_nm": 0.36, "colour_CIELAB": {"L*": 83, "a*": -4, "b*": 13, "C*": 14}, "sunlight_absorbed_by_an_opaque_piece_percent": 35, "daylight_through_a_10_nm_film_percent": 30, "width_of_hyperbolic_range_eV": 0.0, "absorption_of_a_small_sphere_in_water_um2_per_um3": {"400 to 700 nm": 21, "700 to 1350 nm": 4.7}, "mean_interband_ε2_from_800_to_2500_nm": 35}, "ground_state": {"method": "r²SCAN", "program": "dft", "energy_above_hull_meV_per_atom": 7, "magnetic_order": "none"}, "notes_on_the_results": {"notes": ["The free electrons' plasma energy is 5.56 eV (6.1 across c and 4.3 along c). The plasmon is given for light polarised across c, where the crystal conducts best. That polarisation's ε₁ first rises through zero at 2.84 eV, but with an ε₂ of 7.8 that is too damped to count as a plasmon. The lowest zero that is sharp, or has little loss, is the plasmon at 13.53 eV. By axis, the lowest plasmons are: none under 8 eV (a zero at 2.84 eV is too damped) across c and 5.52 eV (a zero at 1.68 eV is too damped) along c.", "Up to 8 eV, the mean ε₂ of the transitions between bands has a local peak of 48 at 0.8 eV. For light polarised across c, the ε₂ of the transitions between bands is already over 1 at 0.3 eV, the lowest energy that is looked at, so no onset is given. A clear window, in which it stays under 1 just above the plasmon, is looked for only where the plasmon lies under 5 eV.", "At 633 nm, by axis, ε is −11 + 15i across c and 3.4 + 20i along c. Depending on the polarisation, it reflects 66% across c and 51% along c, a contrast of 15 points.", "Between 0.5 and 5 eV, a small sphere of it in water absorbs with its most prominent peak at 2.64 eV, where its cross-section for each volume is 33 μm² per μm³ and ε is −2.6 + 6.7i for the polarisation that absorbs most. By 5 eV that cross-section has risen further, to 87. The sphere's plasmon needs ε₁ near −3.5 and a small ε₂.", "From 1.68 eV to 2.37 eV, ε₁ is negative for one polarisation and positive for another, and that is the widest of several such stretches. But to count as hyperbolic it has to be larger in size than ε₂ in both, and no such range is 0.05 eV wide. Within that stretch it comes nearest at 1.88 eV, where ε is −11 + 15i across c and 3.8 + 19i along c."]}, "run_times": {"this_property": ["r²SCAN single point with independent-particle optics (6 atoms, 700 k-points, 90 bands, k·p interpolation between the k-points): 57 s on 4 vCPUs (AMD EPYC)."]}}